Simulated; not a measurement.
{"formula": "Hf5Fe4Ru", "space_group": "P4/mmm", "property": "electric field gradients and quadrupole couplings", "method": {"name": "r²SCAN", "program": "dft", "known_error": "In our tests on 74 crystals, none a known magnet or with a U, 83 quadrupole couplings lay typically 10% from the measured ones, but small ones can be far off, and in four salts with nearly degenerate d orbitals Fe's Mössbauer splittings were mostly 1.6 to 3 times too large."}, "notes": ["The gradients are for atoms at rest. Vzz is the tensor's principal value of largest size. A coupling is the size of eQVzz/h, for the isotope's tabulated quadrupole moment Q (Stone, IAEA, INDC(NDS)-0833, 2021). A site's number counts its element's sites in the structure's order.", "Spin–orbit coupling is left out, which can move the gradients at and beside Hf. In our tests it moved some heavy elements' by next to nothing, and Bi's in Bi₂Se₃ by over half.", "The gradients are those of the magnetic state, whose order, uneven filling of the orbitals or slight distortion can give a site a gradient or an asymmetry that the structure's symmetry forbids. Where it makes a site's atoms differ, the largest is given. An NQR line leaves out the hyperfine field of that order, which would split it.", "The remaining notes are on the crystal's structure and ground state.", "r²SCAN puts the magnetic metals Cr, Fe and Co too low in energy beside many of their compounds, so one that has been made can seem unstable, most of all where that element is among its competing phases.", "r²SCAN can give a metal moments that are too large, or that the real one lacks, and can choose the wrong order."], "caution": "Some of these results are doubtful; see the notes after them.", "values": {"sites": {"Hf1": {"Vzz_1e21_V_per_m2": 3.07, "asymmetry": 0.0, "Vzz_axis": "along c", "isotope": "177Hf", "quadrupole_coupling_size_MHz": 250, "highest_NQR_line_MHz": 53.7}, "Hf2": {"Vzz_1e21_V_per_m2": 3.01, "asymmetry": 0.0, "Vzz_axis": "along c", "isotope": "177Hf", "quadrupole_coupling_size_MHz": 245, "highest_NQR_line_MHz": 52.5}, "Hf3": {"Vzz_1e21_V_per_m2": 0.78, "asymmetry": 0.0, "Vzz_axis": "along c", "isotope": "177Hf", "quadrupole_coupling_size_MHz": 63.3, "highest_NQR_line_MHz": 13.6}, "Fe1": {"Vzz_1e21_V_per_m2": -0.55, "asymmetry": 0.0}, "Fe2": {"Vzz_1e21_V_per_m2": null}, "Ru": {"Vzz_1e21_V_per_m2": 0.85, "asymmetry": 0.0, "isotope": "101Ru", "quadrupole_coupling_size_MHz": 9.49, "highest_NQR_line_MHz": 2.85}}}, "structure": {"cell": {"a": 3.169, "c": 15.673}, "sites": [["Hf", "1a", 0, 0, 0], ["Hf", "2g", 0, 0, 0.1977], ["Hf", "2g", 0, 0, 0.3954], ["Fe", "2h", 0.5, 0.5, 0.0992], ["Fe", "2h", 0.5, 0.5, 0.2975], ["Ru", "1d", 0.5, 0.5, 0.5]], "relaxed_in": "r²SCAN", "starting_structure": "a calculated one from the Alexandria database"}, "ground_state": {"method": "r²SCAN", "program": "dft", "energy_above_hull_meV_per_atom": 52, "magnetic_order": "antiferromagnetic"}, "notes_on_the_results": {"notes": ["In 10²¹ V/m², Vzz comes out as −0.04 (asymmetry 0.00) at Fe2. That isn't given as a value, since it changes much with the k-points.", "At Hf3, a coarser mesh of k-points changes the gradient by 15%.", "At Fe1 and Ru, a coarser mesh of k-points may change the gradient by up to a quarter, or by 0.04 × 10²¹ V/m² where it is small."]}, "run_times": {"this_property": ["r²SCAN single point with electric field gradients, 2 runs (10 atoms, spin-polarised): 3.0 min (1,176 k-points) and 4.3 min (2,592 k-points) on 16 vCPUs (AMD EPYC)."]}}